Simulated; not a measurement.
{"formula": "CuZnNiF6", "space_group": "P4_2nm", "property": "refractive index and optical absorption", "method": {"name": "r²SCAN+U by independent particles, moved to HSE06's gap, without excitons, local fields, phonons or spin–orbit coupling", "program": "dft", "known_error": "We have no test on magnets, and in our tests on 54 other crystals with direct gaps over 1.2 eV, it missed the refractive index measured below the gap by 3% on average."}, "notes": ["The onsets share the error of HSE06's gap. In our tests on 44 magnetic insulators of 3d metals, HSE06 missed the measured gap, mostly an edge of absorption, by 0.7 eV on average, and was usually too wide.", "The remaining notes are on the crystal's structure and ground state.", "r²SCAN+U can choose the wrong magnetic order, or give one to a crystal that really has none."], "caution": "Some of these results are doubtful; see the notes after them.", "values": {"refractive_index_at_long_wavelengths": 1.52, "electronic_permittivity": 2.32, "refractive_index_at_589_nm": 1.53, "birefringence_at_long_wavelengths": 0.003, "birefringence_at_589_nm": 0.002, "abbe_number": 67, "onset_of_direct_absorption_at_1_per_μm_eV": 4.41, "onset_above_band_gap_eV": 0.35, "onset_of_direct_absorption_at_10_per_μm_eV": 6.11, "direct_absorption_at_589_nm_per_μm": 0, "efficiency_of_an_ideal_solar_cell_0.5_μm_thick_by_direct_absorption_percent": 0.0}, "structure": {"cell": {"a": 4.611, "c": 9.516}, "sites": [["Cu", "2a", 0, 0, 0], ["Zn", "2a", 0, 0, 0.3319], ["Ni", "2a", 0, 0, 0.6667], ["F", "4c", 0.1979, 0.1979, 0.829], ["F", "4c", 0.2048, 0.2048, 0.5016], ["F", "4c", 0.1999, 0.1999, 0.1683]], "relaxed_in": "r²SCAN+U (U = 2.4 eV on Ni)", "starting_structure": "a calculated one from the Alexandria database"}, "ground_state": {"method": "r²SCAN+U", "program": "dft", "energy_above_hull_meV_per_atom": 21, "magnetic_order": "ferrimagnetic", "kind_of_order_is_decided_in_this_method": false}, "notes_on_the_results": {"notes": ["Every transition is moved up by 3.26 eV, which makes the least direct gap 4.19 eV, as in HSE06. The band gap in HSE06 is 4.07 eV, and without phonons nothing is absorbed between the two.", "The transition across r²SCAN+U's least direct gap, at M, is forbidden or nearly so: its Kane energy 2|p|²/m is under 0.01 eV. No transition at that point up to 3.0 eV higher has a mean Kane energy of 1 eV.", "Some polarisation reaches 1 per μm at 4.34 eV, and at 4.42 eV all of them do, a spread of 0.09 eV. By axis, it is first reached at 4.42 eV across c and 4.34 eV along c.", "Up to 11 eV, the mean ε₂, smoothed, has 6 peaks, of which the lowest in energy and the most prominent are 0.22 at 5.3 eV, 0.58 at 6.2 eV, 0.65 at 6.7 eV and 0.85 at 9.3 eV.", "The shift exceeds the gap that it corrects, so the strength of the absorption near the edge is uncertain. Where that absorption is strong, the index is uncertain too, even at long wavelengths. In a magnet one shift for all transitions is crude, and those within an ion's own shell, which colour many such crystals, are missing.", "The remaining notes are on the crystal's structure and ground state.", "The magnetic order is undecided, since the lowest states are too close to rank with confidence.", "The crystal has moments on Cu, which has no U, and in our tests on such compounds the gap in r²SCAN+U was typically a third of HSE06's."]}, "run_times": {"this_property": ["HSE06 single point with band energies, 2 runs (18 atoms, 75 k-points, spin-polarised): 85 s (bands at 1 k-point) and 91 s (bands at 6 k-points) on 16 vCPUs (AMD EPYC).", "r²SCAN+U single point with independent-particle optics, 2 runs (18 atoms, 192 k-points, spin-polarised): 2.2 min (1 k-point for the optics, 33 empty bands) and 39 min (58 empty bands) on 4 vCPUs (AMD EPYC).", "Together these used 3.5 vCPU-hours."]}}